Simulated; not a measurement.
{"formula": "VCo9Al2", "space_group": "P4/mmm", "property": "optical response and colour of a metal", "method": {"name": "r²SCAN", "program": "dft", "known_error": "In our tests on 21 metals, its reflectance near 633 nm missed the measured one by 4 percentage points in the median, but by 19 to 28 in copper, TiN and AuAl₂, and in an earlier test by 38 in VN."}, "notes": ["The spectrum is that of independent particles, without local fields or spin–orbit coupling. The free electrons' damping isn't calculated, but taken as 0.1 eV. The transitions between bands are smeared by 0.1 eV, and their lifetimes, which would smooth peaks and dips, are left out.", "A reflectance is a flat surface's at normal incidence, and the colour is that of its mirror reflection in daylight. They and ε are means over polarisations. The film is free-standing and has that mean ε, and the sunlight is AM1.5G. The sphere is far smaller than the wavelength, and a value for a range is a mean over photon energy.", "These are the figures of the magnetic order that is given, and can change much with that order. The plasma energy and colour can be far off if the moments are false.", "The lowest plasmon is taken as the first energy at which ε₁ rises through zero with an ε₂ under 2, or under 5 if that zero is sharp. The strongest peak of energy loss can lie far higher. Over 8 eV ε₁ often grazes zero, so the plasmon can be many eV wide, and another zero could have counted. Its energy hasn't been tested against measurement.", "The remaining notes are on the crystal's structure and ground state.", "r²SCAN puts the magnetic metals Cr, Fe and Co too low in energy beside many of their compounds, so one that has been made can seem unstable, most of all where that element is among its competing phases.", "r²SCAN can give a metal moments that are too large, or that the real one lacks, and can choose the wrong order."], "structure": {"cell": {"a": 3.567, "c": 10.697}, "sites": [["V", "1a", 0, 0, 0], ["Co", "1c", 0.5, 0.5, 0], ["Co", "2e", 0, 0.5, 0.5], ["Co", "2h", 0.5, 0.5, 0.3307], ["Co", "4i", 0, 0.5, 0.1631], ["Al", "2g", 0, 0, 0.332]], "relaxed_in": "r²SCAN", "starting_structure": "a guess, made by putting other elements into another crystal's structure, and relaxing or resizing it with learned potentials"}, "values": {"unscreened_plasma_energy_of_free_electrons_eV": 3.44, "least_unscreened_plasma_energy_over_polarisations_eV": 2.41, "polarisation_of_plasmon_and_onset": "across c", "lowest_plasmon_eV": 17.45, "interband_onset_eV": null, "reflectance_percent": {"450 nm": 56, "550 nm": 59, "633 nm": 65, "650 nm": 66}, "permittivity_at_633_nm": {"ε1": -8.9, "ε2": 25}, "interband_ε2": {"0.5 eV": 55, "0.75 eV": 61, "1 eV": 53, "1.25 eV": 52, "1.5 eV": 40, "2 eV": 24, "3 eV": 17, "5 eV": 6.7}, "plasmonic_quality_−ε1/ε2_at_633_nm": 0.35, "colour_CIELAB": {"L*": 82, "a*": 3, "b*": 4, "C*": 5}, "sunlight_absorbed_by_an_opaque_piece_percent": 36, "daylight_through_a_10_nm_film_percent": 20, "width_of_hyperbolic_range_eV": 0.0, "absorption_of_a_small_sphere_in_water_um2_per_um3": {"400 to 700 nm": 13, "700 to 1350 nm": 3.2}, "mean_interband_ε2_from_800_to_2500_nm": 54}, "ground_state": {"method": "r²SCAN", "program": "dft", "energy_above_hull_meV_per_atom": 120, "magnetic_order": "ferrimagnetic"}, "notes_on_the_results": {"notes": ["The free electrons' plasma energy is 3.44 eV (3.9 across c and 2.4 along c). The plasmon is given for light polarised across c, where the crystal conducts best. That polarisation's ε₁ first rises through zero at 0.50 eV, but with an ε₂ of 61 that is too damped to count as a plasmon. The lowest zero that is sharp, or has little loss, is the plasmon at 17.45 eV.", "Up to 8 eV, the mean ε₂ of the transitions between bands has a local peak of 64 at 0.7 eV. For light polarised across c, the ε₂ of the transitions between bands is already over 1 at 0.3 eV, the lowest energy that is looked at, so no onset is given. A clear window, in which it stays under 1 just above the plasmon, is looked for only where the plasmon lies under 5 eV.", "The absorption of a small sphere of it in water has no strong, clear peak between 0.5 and 5 eV, but rises to 74 μm² per μm³ by 5 eV. The sphere's plasmon needs ε₁ near −3.5 and a small ε₂.", "From 0.34 eV to 0.50 eV, ε₁ is negative for one polarisation and positive for another, and that is the widest of several such stretches. But to count as hyperbolic it has to be larger in size than ε₂ in both, and no such range is 0.05 eV wide. Within that stretch it comes nearest at 0.43 eV, where ε is −24 + 58i across c and 29 + 69i along c."]}, "run_times": {"this_property": ["r²SCAN single point with independent-particle optics (12 atoms, 726 k-points, 363-point k-mesh for the optics, 190 bands, k·p interpolation between the k-points, spin-polarised): 91 s on 16 vCPUs (Intel Xeon)."]}}